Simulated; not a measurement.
{"formula": "MoFe4Rh", "space_group": "F-43m", "property": "magnetocrystalline anisotropy and orbital moments", "method": {"name": "r²SCAN with spin–orbit coupling, by second variation with a local stand-in for r²SCAN's exchange–correlation kernel in the spins' response", "program": "dft", "known_error": "We haven't tested its orbital moments against measurements."}, "notes": ["Orbital moments are means over a site's atoms, within atomic spheres, in second variation, and positive where parallel to the atom's spin.", "The finest k-mesh has 512 points, with 54 empty bands and a smearing of 0.1 eV.", "The remaining notes are on the crystal's structure and ground state.", "r²SCAN puts the magnetic metals Cr, Fe and Co too low in energy beside many of their compounds, so one that has been made can seem unstable, most of all where that element is among its competing phases.", "r²SCAN can give a metal moments that are too large, or that the real one lacks, and can choose the wrong order."], "structure": {"cell": {"a": 6.713}, "sites": [["Mo", "4a", 0, 0, 0], ["Fe", "16e", 0.6254, 0.6254, 0.6254], ["Rh", "4c", 0.25, 0.25, 0.25]], "relaxed_in": "r²SCAN", "starting_structure": "a calculated one from the Alexandria database"}, "values": {"anisotropy_constant_MJ_per_m3": null, "spin_magnetisation_T": 1.41, "orbital_moments_μB": {"spins along a": {"Mo": -0.037, "Fe": 0.063, "Rh": 0.063}}}, "ground_state": {"method": "r²SCAN", "program": "dft", "energy_above_hull_meV_per_atom": 173, "magnetic_order": "ferrimagnetic"}, "notes_on_the_results": {"notes": ["Spin–orbit coupling is added to the collinear state by second variation. In r²SCAN the spin moments within atomic spheres are Mo −1.13, Fe 2.59, Rh 0.51 μB.", "The crystal and its order are cubic, so to second order in the coupling no direction is favoured. The fourth-order constant that is left isn't calculated. In a metal it is usually some hundredths of a MJ/m³, but can be much more where an atom has a large orbital moment."]}, "run_times": {"this_property": ["r²SCAN single point with force-theorem magnetic anisotropy (6 atoms, 8×8×8 k-mesh, spin-polarised): 51 s on 4 vCPUs (AMD EPYC)."]}}